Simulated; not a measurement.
{"formula": "LiSiBO4", "space_group": "I-4", "property": "relaxed structure and formation energy", "method": {"name": "r²SCAN", "program": "dft", "known_error": "On oxides and halides in our tests, it missed measured formation enthalpies by 0.07 eV per atom and volumes by 1% on average. Its competing phases and elements may have used any of our builds. Put on one zero, their energies agreed within 0.13 meV per atom in nine of ten, but about one magnetic run in fifty ended in another state."}, "notes": ["A learned potential took the relaxation's first steps, and DFT finished it. No distortion of lower symmetry was looked for, except any that an order of spins or orbitals brings, so the crystal may be unstable against one.", "The hull is built from a list of measured and predicted phases of these elements, in the same method. Most of those were relaxed by a learned potential and then loosely by DFT, which in a few left the potential's cell as it was.", "The formation energy is relative to bcc Li, diamond Si, α-rhombohedral B and O₂ molecules.", "Our list of phases has no other structure of this formula, so none was compared.", "The gap in r²SCAN is typically 20 to 30% too narrow, by our tests."], "values": {"formation_energy_eV_per_atom": -2.773, "energy_above_hull_meV_per_atom": 0, "cohesive_energy_eV_per_atom": 6.17, "band_gap_eV": 7.4, "gap_is_direct": false, "least_direct_gap_eV": 7.88, "density_g_per_cm3": 2.77, "volume_Å3_per_atom": 9.4, "magnetic_order": "none", "dimensions_of_bonding": 3, "is_polar": false, "nearest_neighbours_Å": {"B–O": 1.47, "Si–O": 1.63, "Li–O": 2.02}, "neighbours": {"Li": "4 O at 2.02 Å [LiO₄, with angles of 101 and 129°]", "Si": "4 O at 1.63 Å [SiO₄ tetrahedron, angles 107 to 115°]", "B": "4 O at 1.47 Å", "O": "1 B at 1.47 Å, 1 Si at 1.63 Å (B–O–Si 128°) and 1 Li at 2.02 Å"}, "shortest_distances_of_other_pairs_Å": {"Li–Si": 3.1}, "lowest_mixture_of_other_formulas": [{"formula": "LiSi2BO6", "space_group": "P2_1", "share_of_atoms": 0.714, "formation_energy_eV_per_atom": -2.846, "structure_is_from": "the Materials Project"}, {"formula": "LiBO2", "space_group": "I-42d", "share_of_atoms": 0.286, "formation_energy_eV_per_atom": -2.562, "structure_is_from": "the Materials Project"}], "energy_above_that_mixture_meV_per_atom": -8}, "measured": ["Measured: volume 9.29 Å³/atom (diffraction)."], "structure": {"cell": {"a": 4.391, "c": 6.829}, "sites": [["Li", "2a", 0, 0, 0], ["Si", "2b", 0, 0, 0.5], ["B", "2c", 0, 0.5, 0.25], ["O", "8g", 0.1552, 0.2719, 0.3719]], "relaxed_in": "r²SCAN", "before_relaxation": {"source": "a calculated one from the Materials Project", "space_group": "I-4", "cell": {"a": 4.451, "c": 6.897}, "sites": [["Li", "2a", 0, 0, 0], ["Si", "2b", 0, 0, 0.5], ["B", "2c", 0, 0.5, 0.25], ["O", "8g", 0.1529, 0.2722, 0.372]]}}, "notes_on_the_results": {"notes": ["Through its 4 O, Li shares corners with 4 Si and 4 B. Through its 4 O, Si shares corners with 4 Li and 4 B. Through its 4 O, B shares corners with 4 Li and 4 Si.", "The relaxed crystal is itself among the listed phases, one from the Materials Project, and the Materials Project or the COD lists a sample in its space group.", "No moments survive from a start with parallel spins.", "The band gap is indirect, from the zone-boundary point k = (0.5, 0, 0.5) to Γ. The least direct gap lies at Γ. Here k is in the reciprocal axes of the conventional cell."]}, "run_times": {"relaxation_and_ground_state": ["r²SCAN single point, 2 runs (7 atoms): 5 s (128 k-points, spin-polarised) and 6 s (576 k-points) on 4 vCPUs (AMD EPYC).", "r²SCAN relaxation (7 atoms, 128 k-points, 5 steps): 7 s on 4 vCPUs (AMD EPYC).", "r²SCAN single point with band energies, 2 runs (7 atoms, 128 k-points): 5 s (bands at 25 k-points) and 8 s (bands at 126 k-points) on 4 vCPUs (AMD EPYC).", "Together these used 2.1 vCPU-minutes."]}}